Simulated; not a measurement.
{"formula": "KNO3", "space_group": "Pnma", "property": "the electronic and static permittivities, Born charges and optical vibrations at Γ", "method": {"name": "the dielectric response, starting from the crystal as relaxed in PBE0", "program": "our DFT code", "run_in": "PBE0", "as_run": ["Our DFT code calculated the response to a field and the vibrations at Γ by perturbation theory in PBE0, for the relaxed crystal. The force constants come from a coarser k-mesh than usual, and are corrected by the change that r²SCAN shows between the two."], "by_quantity": ["birefringence: PBE0, of the electrons alone, at long wavelengths; in size", "refractive index: PBE0, of the electrons alone, at long wavelengths"], "in_general": "Perturbation theory gives the electronic permittivity and, except in most magnets, the Born charges. Where it can't take the ground state's functional, another stands in. Harmonic vibrations give the ions' part. Against measurements, r²SCAN's electronic permittivity was typically 5% off (HSE06's 2%), at worst 31% high or 66% low, and the top frequency 3%. Across 120 crystals, r²SCAN's static permittivity was typically 4% off below 20, and 21% above. Our DFT code gives the electrons' response and force constants. A repeat uses VASP. Our own scripts take slopes where runs give only forces or Berry phases, impose symmetry and sum rules, find the modes, and apply Gonze and Lee's formulas."}, "notes": ["Our DFT code calculated the response to a field and the vibrations at Γ by perturbation theory in PBE0, for the relaxed crystal. The force constants come from a coarser k-mesh than usual, and are corrected by the change that r²SCAN shows between the two."], "values": {"electronic_permittivity": 1.98, "static_permittivity": 4.7, "refractive_index": 1.407, "birefringence": 0.149, "lowest_optical_vibration_at_Γ_in_cm⁻¹": 55, "highest_vibration_at_Γ_without_the_longitudinal_shift_in_cm⁻¹": 1536, "highest_vibration_at_Γ_with_the_longitudinal_shift_in_cm⁻¹": 1542}, "structure": {"cell": {"a": 6.565, "b": 5.443, "c": 9.215}, "sites": [["K", "4c", 0.2459, 0.25, 0.0837], ["N", "4c", 0.084, 0.25, 0.7458], ["O", "4c", 0.0871, 0.25, 0.611], ["O", "8d", 0.0844, 0.0523, 0.8133]], "relaxed_in": "PBE0", "starting_structure": "a measured one from the Crystallography Open Database"}, "notes_on_the_results": {"notes": ["Electronic permittivity ε∞, with the ions held: 1.70 along a, 2.12 along b and 2.12 along c, with a mean of 1.98. Well below the gap and above the vibrations, the mean gives a refractive index of 1.407, and the birefringence is 0.149.", "Born charges in e, as means over directions: K +1.19, N +1.79 (principal values +0.25, +2.55 and +2.57), O1 −0.99 (principal values −1.81, −0.71 and −0.45), O2 −0.99 (principal values −1.82, −0.71 and −0.45).", "Static permittivity, with the ions free and the cell held: 4.43 along a, 4.85 along b and 4.72 along c, with a mean of 4.67. Of the 2.69 that the ions add to the mean, 0.89 comes from the vibration at 105 cm⁻¹ (kinetic energy 62% K and 29% O), 0.78 from that at 131 cm⁻¹ (59% K and 34% O) and 0.72 from that at 136 cm⁻¹ (60% K and 32% O). The polar vibrations' mean frequency, weighted by what each adds and taken over inverse squares, is 123 cm⁻¹. That leaves out those under 76 cm⁻¹, which together add only 0.08.", "Optical vibrations at Γ, without the longitudinal shift, run from 55 to 1536 cm⁻¹, and number 57. The lowest one's kinetic energy is 58% O, 28% K and 14% N, and the highest one's 70% N and 30% O. With the field that a long polar wave brings, the highest frequency in any direction is 1542 cm⁻¹."]}, "run_times": {"this_calculation": ["Our DFT code, PBE0 DFPT Γ-point phonons with their ground state (20 atoms, 12 k-points): 8.9 min on 16 vCPUs (AMD EPYC).", "Our DFT code, r²SCAN DFPT Γ-point phonons with their ground state, 2 runs (20 atoms): 22 s (12 k-points) and 57 s (36 k-points) on 16 vCPUs (Intel Xeon).", "Our DFT code, PBE0 single point (20 atoms, 8 k-points): 12 s on 16 vCPUs (AMD EPYC).", "Our DFT code, PBE0 DFPT permittivity and Born charges with their ground state (20 atoms, 8 k-points): 2.7 min on 16 vCPUs (AMD EPYC).", "Together these used 3.5 vCPU-hours."]}}